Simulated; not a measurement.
{"formula": "SrTiSiO5", "space_group": "C2/c", "property": "point defect", "of": {"defect": "O vacancy", "site": ["O", "8f", 0.1892, 0.4262, 0.9047]}, "method": {"name": "HSE06 supercell at one k-point, with the atoms held where r²SCAN left them after a search in PBEsol, and corrected for its size", "program": "VASP 6.6.1, with our DFT code for the band gap and the permittivities, and pydefect 0.10.1 for the correction", "known_error": "Seven anion vacancies' levels were 0.5 eV from measured ones on average."}, "notes": ["Only the nearest neighbours are listed, so longer bonds may be left out.", "In such a compound of Ti, HSE06's gap may be too wide as well as too narrow, and the levels' depths err with it.", "The remaining notes are on the crystal's structure and ground state.", "In a wide-gap oxide of Ti, V, Nb, Ta, Mo or W, the gap in r²SCAN is typically 0 to 15% below the measured edge of absorption, by our tests."], "caution": "Some of these results are doubtful; see the notes after them.", "structure": {"cell": {"a": 6.701, "b": 8.917, "c": 7.115, "beta": 113.64}, "sites": [["Sr", "4e", 0, 0.3314, 0.25], ["Ti", "4a", 0, 0, 0], ["Si", "4e", 0, 0.6858, 0.25], ["O", "4e", 0, 0.0611, 0.25], ["O", "8f", 0.0929, 0.2091, 0.6133], ["O", "8f", 0.1892, 0.4262, 0.9047]], "relaxed_in": "r²SCAN", "starting_structure": "a calculated one from the Alexandria database"}, "values": {"host_band_gap_eV": 4.52, "stable_charges": null, "transition_levels": [{"charges": "+2/+1", "above_valence_band_eV": null, "below_conduction_band_eV": null}, {"charges": "+1/0", "above_valence_band_eV": null, "below_conduction_band_eV": null}]}, "ground_state": {"method": "r²SCAN", "program": "our DFT code", "energy_above_hull_meV_per_atom": 4, "magnetic_order": "none"}, "notes_on_the_results": {"notes": ["Charges from +2 to 0 were calculated, in a supercell of 80 atoms whose images lie 10.0 Å apart. There, at one mean-value k-point, away from Γ, VASP relaxed ten defect structures with PBEsol, and then, with r²SCAN, the best at each charge that the defect held. A relaxation stops, often at its first step in the second functional, once it is predicted to gain under 4 meV more in the first or 8 meV in the second, and that gain is counted. One that runs out of steps may have up to 50 meV left. The size correction (after Kumagai and Oba) uses a static permittivity of 15 to over 200 by axis. Of three sites it is on the one that is lowest at a charge of +2, by 0.05 and 2.35 eV in PBEsol. Its other charges were started only there, and on another site its levels may differ.", "VASP then ran HSE06 on three of the defect's structures and on the perfect cell, with the atoms held. Those are the states that were stable in r²SCAN or might become so, and the hybrid hasn't tested any other charge. The valence-band top is the perfect cell's highest level, moved by r²SCAN's step from its k-point to the true top, and the gap of 4.5 eV is HSE06's by our DFT code.", "The study in r²SCAN has these doubts. An electron traps itself beside it by 0.79 eV, and in the perfect crystal by 0.64 eV, so the defect hardly binds it, and the energy and levels at a charge of +1 aren't counted. The hybrid ran only on its structures, so a level beside a charge of +1 isn't settled here either.", "As the Fermi level rises through the gap, the defect's charge seems to go from +2 to +1, then 0. (+2/+1) isn't settled, and came out 4.00 eV above the valence-band top and 0.52 eV below the conduction-band bottom. (+1/0) isn't settled: at a charge of 0, a further electron may well be held like the one before it, but this method can't show by how much. It isn't known whether the defect can turn negative.", "Counting from the valence-band top, the study from r²SCAN's energies, in the same gap, has (+2/+1) at 3.74 eV; (+1/0) not settled. That study's energy at a charge of +1 isn't plain r²SCAN's, whose self-interaction tends to spread a carrier. The trapped electron's energy is taken from its orbital, as calculated in the same structure without that carrier. Not all of that study's levels are settled.", "At a charge of +2, one Si atom nearby moves 1.0 Å away from the site, and then has 4 O at 1.61 to 1.72 Å. At a charge of +1, with one unpaired electron and 92% of the atoms' spin on one Ti, one Si atom nearby moves 1.0 Å away from the site, and then has 4 O at 1.61 to 1.71 Å.", "With self-interaction taken out, the study in r²SCAN traps an electron 0.78 eV from the conduction-band bottom, at a charge of +1. Methods can differ by half an eV or more on such a carrier, even on one structure.", "These further numbers aren't settled. By HSE06's own states, at +2, +1 and 0, (+1/0) lies 0.28 eV inside the conduction band."]}, "run_times": {"this_property": ["Our DFT code, r²SCAN single point (16 atoms, 48 k-points): 9 s on 4 vCPUs (AMD EPYC).", "Our DFT code, HSE06 single point with band energies (16 atoms, 30 k-points, bands at 5 k-points): 71 s on 16 vCPUs (AMD EPYC).", "Our DFT code, r²SCAN single point with band energies (16 atoms, 120 k-points, bands at 4 k-points): 14 s on 4 vCPUs (AMD EPYC).", "Our DFT code, r²SCAN DFPT Γ-point phonons, permittivity and Born charges with their ground state (16 atoms, 48 k-points, further k-points of its own for the field's response): 31 s on 16 vCPUs (AMD EPYC).", "Our DFT code, r²SCAN DFPT Γ-point phonons with their ground state (16 atoms, 192 k-points): 63 s on 16 vCPUs (AMD EPYC).", "pydefect, finite-size charge corrections, 13 runs: 3 to 14 s each on 4 vCPUs, summing to 62 s.", "Its runs, timed or not, include those on the perfect crystal, and the semilocal search for the defect's structures."]}}